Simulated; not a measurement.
{"formula": "Li4Br3Cl", "space_group": "Pmn2_1", "property": "electric field gradients and quadrupole couplings", "method": {"name": "r²SCAN", "program": "dft", "known_error": "In our tests on 74 crystals, 83 quadrupole couplings of various elements lay typically 10% from the measured ones, and within 25% four times in five, though small ones can be far off."}, "notes": ["The gradients are for atoms at rest. Vzz is the tensor's principal value of largest size. A coupling is the size of eQVzz/h, for the isotope's tabulated quadrupole moment Q (Stone, IAEA, INDC(NDS)-0833, 2021). A site's number counts its element's sites in the structure's order.", "The remaining notes are on the crystal's structure and ground state.", "The gap of a halide in r²SCAN is typically 25 to 35% too narrow, by our tests."], "caution": "Some of these results are doubtful; see the notes after them.", "structure": {"cell": {"a": 8.177, "b": 7.087, "c": 6.575}, "sites": [["Li", "2a", 0, 0.1496, 0], ["Li", "2a", 0, 0.829, 0.4755], ["Li", "4b", 0.2404, 0.6728, 0.0009], ["Br", "2a", 0, 0.1611, 0.6142], ["Br", "4b", 0.2492, 0.3318, 0.1149], ["Cl", "2a", 0, 0.8311, 0.1144]], "relaxed_in": "r²SCAN", "starting_structure": "a calculated one from the Alexandria database"}, "values": {"sites": {"Li1": {"Vzz_1e21_V_per_m2": -0.026, "asymmetry": 0.05, "isotope": "7Li", "quadrupole_coupling_size_MHz": 0.025, "highest_NQR_line_MHz": 0.013}, "Li2": {"Vzz_1e21_V_per_m2": -0.021, "asymmetry": 0.21, "isotope": "7Li", "quadrupole_coupling_size_MHz": 0.02, "highest_NQR_line_MHz": 0.01}, "Li3": {"Vzz_1e21_V_per_m2": -0.024, "asymmetry": 0.43, "isotope": "7Li", "quadrupole_coupling_size_MHz": 0.023, "highest_NQR_line_MHz": 0.012}, "Br1": {"Vzz_1e21_V_per_m2": -1.04, "asymmetry": 1.0, "isotope": "79Br", "quadrupole_coupling_size_MHz": 7.8, "highest_NQR_line_MHz": 4.5}, "Br2": {"Vzz_1e21_V_per_m2": -0.71, "asymmetry": 0.95, "isotope": "79Br", "quadrupole_coupling_size_MHz": 5.28, "highest_NQR_line_MHz": 3.01}, "Cl": {"Vzz_1e21_V_per_m2": -0.25, "asymmetry": 0.64, "Vzz_axis": "at 13° to its shortest bond (to Li)", "isotope": "35Cl", "quadrupole_coupling_size_MHz": 0.496, "highest_NQR_line_MHz": 0.264}}}, "ground_state": {"method": "r²SCAN", "program": "dft", "energy_above_hull_meV_per_atom": 2, "magnetic_order": "none"}, "notes_on_the_results": {"notes": ["By Löwdin's projections, Cl's p orbital along the axis of Vzz holds 1.93 electrons, and the two across it 1.93 each on average. These counts move charge from anions to cations, so they compare only between sites with like neighbours, and to about 0.03 electron. In our tests an imbalance of under 0.2 electron followed the gradient poorly.", "Where the asymmetry is near 1, Vzz's sign and axis say little."]}, "run_times": {"this_property": ["r²SCAN single point with electric field gradients (16 atoms, 120 k-points): 23 s on 4 vCPUs (Intel Xeon).", "r²SCAN single point (16 atoms, 120 k-points): 34 s on 4 vCPUs (Intel Xeon).", "Together these used 3.8 vCPU-minutes."]}}